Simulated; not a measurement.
{"property": "capture of carriers at a defect's level", "host": "α-quartz SiO₂", "formula": "SiO2", "space_group": "P3_221", "defect": "Os on a site of Si", "symbol": "Os_Si", "level": "(-1/-2)", "method": "Every value is calculated by DFT, and not measured, in our plane-wave PAW DFT code. Each is under its method's name: the screened hybrid HSE06; DD-r²SCAN, which is r²SCAN with a share of 1/ε∞ = 0.417 of unscreened exact exchange; the middle-range hybrid HISS; or plain r²SCAN, whose gap is too narrow. The cell has 144 sites, on r²SCAN's lattice, with one mean-value k-point and smooth cutoffs centred on 510 eV (HSE06 and HISS) and 540 eV (DD-r²SCAN and r²SCAN). Each charge's start came from a search of many sites, shapes and spins in r²SCAN and HSE06. HSE06 relaxed those starts. To find two states that a downhill path joins, one charge's structure is then given the other charge and relaxed. Each method relaxed both states at those spins, and followed each along the line through the minima, with closed shells kept unpolarised. Lower electronic states were searched for at both minima's structures, and not at the other points. The points take a looser SCF tolerance than the default, which moved a test's energy by under 0.2 meV. Where the carrier leaves its orbital on the defect, the difference of the two curves is extended as a straight line. Levels have Kumagai and Oba's correction (Phys. Rev. B 89, 195205), and count from that method's own band edges. The ions beyond the cell are added, as a second vibration that a point charge displaces, to the relaxation energies, Huang–Rhys factors, light, barriers and cross-sections. Cross-sections follow Alkauskas, Yan and Van de Walle (Phys. Rev. B 90, 075202), on each method's anharmonic curves. All take HSE06's electron–phonon coupling with the bands within 26 meV of the edge, uncorrected for the cell's charge, and a point charge's Sommerfeld factor at HSE06's harmonic mean mass. That analysis is by our own code. There is no spin–orbit coupling, dispersion term, vibrational entropy or narrowing of the gap by vibrations.", "lab_check": {"result": "This kind missed most of the marks that were set before it was compared with measurements. Only its levels passed. The figures are HSE06's, mostly for Si, Ge and GaN, and no gate oxide or silicon nitride was checked.", "levels": "Passed in HSE06 and DD-r²SCAN, and missed in the other two. 55 of 57 were found, and missed by 0.13 eV on average (10% of the gap), and by up to 0.67. DD-r²SCAN's missed by 0.13, HISS's by 0.18 and r²SCAN's by 0.28. Differences within a host missed by 0.14 eV, which is 90% of their mean size, though those over 0.2 eV had the right sign in 93% of pairs. The only three in oxides (Ga₂O₃ and ZnO) were all about 0.4 eV too shallow (34 to 71% of their depth). HSE06's gaps of GaN and AlN are 8% too narrow, and the other hybrids' 5 to 16% too wide. Oxides' gaps may be further off.", "relaxation_energies": "Missed. 20 were too large by 0.17 eV on average (53% of the measured mean), as an offset and not a factor, and the other hybrids' were larger still. In GaN about 0.07 eV of that comes from how the measured ones are defined. Changes within a host were good to 28%, and those over 0.1 eV had the right sign in 96% of pairs. Ten phonon energies were 37% too low, largely as they leave out the ions beyond the cell.", "light": "Missed. All 16 energies were too low, by 0.45 eV on average (17%; DD-r²SCAN's missed by 12% and HISS's by 11%) and by up to 1.3 in ZnO, though changes over 0.2 eV within a host all had the right sign. Ten widths in GaN were within 11% on average, but their order was unreliable.", "cross_sections": "Missed badly. 30 of 44 got a value. The 16 that release under three times their relaxation energy were off by a median factor of 10, and by up to 10⁵. The other 14 were off by a median factor of about 6,000, and by up to 10¹⁰ or more, nearly all too low, as were all 7 at attractive centres.", "barriers": "Missed. The cross-sections' own had a value for only 11, which missed by 0.02 eV on average, or as much as their size. Of the 16 classical barriers on the curves, 8 were under 0.1 eV, and the rest were 0.12 to 2.3 eV. So a high barrier or a small cross-section here doesn't show that the real capture is slow."}, "known_error": "A random sample, of 69 levels of 25 defects, was repeated in HSE06 in a cell about twice as large, at one k-point. In gaps over 2 eV the levels moved by 0.3% of the gap on average, the relaxation energies by 1.5% of their mean and the barriers by 5% of theirs. In narrower gaps those were 1.3%, 7% and 27%, the last mostly in a few cases. Cross-sections typically moved under twofold, but at worst by over 10⁵ (in Ge). By the later, fuller set of those repeats, about one in nine distances between the minima, and one in seven Huang–Rhys factors, moved by 10% or more. Searching 26 crossings in all coordinates changed their barriers by about 20% of their mean, and lowered 5 by over 0.1 eV. In a small cell, VASP's HSE06 repeated 172 sums of the two relaxation energies to 0.3% of their mean in the wider gaps, and to 0.5% in the narrower. In one more it ended in another electronic state, and was 55% higher. A barrier that rests on an extended curve is rough. Searching 47 defects again, with three times the random moves, found a state that was over 0.1 eV lower at 5 of their 154 stable charges (3%), all in oxides.", "definitions": "Q is the mass-weighted distance along the straight line from the higher charge's minimum (x = 0) to the lower's (x = 1). A charge's relaxation energy is its energy at the other's structure above its own minimum. Its phonon energy is from the cell's curvature along Q about that minimum, and its Huang–Rhys factor counts the phonons in its relaxation. A barrier on the curves is the least classical energy at which the two states meet, with the carrier at its band's edge. Tunnelling or a crossing off the line can make a real activation energy far lower, and a repulsive centre's field adds to it. Marcus's is (released − λ)²/4λ, for the mean relaxation energy λ, where the two are within twofold. A capture is inverted if it releases more than the final charge's relaxation energy. Light's energies are vertical ones, between the level and that band's edge. They're given where they lie in the gap and both charges keep the carrier on the defect, and don't show that it glows. A width is at half height, for a Gaussian. It takes one vibration along the line for all those in the cell, and so is narrower than they would give wherever soft and stiff ones both take part. A cross-section is for direct capture by many phonons alone, into one final structure, and is the coefficient over √(3kT/m), with the density-of-states mass. It leaves out capture through excited or hydrogen-like states, other vibrations, Auger capture and light, so a real one can be far larger. The carrier is taken to be in its band, though many oxides trap holes by themselves. A host's atom between the sites, with an empty site beside it, has sometimes just swung aside by about 1 Å, with its bonds whole. A small v is a vacancy.", "notes_with_values_in_HSE06_unless_they_name_another_method": ["Some of these results are doubtful; see the notes after them."], "band_gap_eV": {"HSE06": 7.82, "DD-r²SCAN": 10.58, "HISS": 8.97, "r²SCAN": 6.61}, "level_above_valence_band_eV": {"HSE06": 5.58, "DD-r²SCAN": 9.37, "HISS": 6.21, "r²SCAN": 4.82}, "distance_between_the_minima_u½Å": {"HSE06": 5.77, "DD-r²SCAN": 17.93, "HISS": 5.95, "r²SCAN": 5.56}, "longest_move_of_an_atom_Å": {"HSE06": 0.48, "DD-r²SCAN": 1.37, "HISS": 0.49, "r²SCAN": 0.46}, "part_of_each_relaxation_energy_from_ions_beyond_the_cell_eV": 0.33, "states": [{"charge": -1, "net_spin_μB": 3, "structure_in_HSE06": "One O lies between the sites, with 1 Os at 1.74 Å, 3 Si at 2.45 to 3.10 Å and 7 O at 2.59 to 2.99 Å. One Os lies 0.59 Å from a 4-fold site of Si, with 4 O at 1.74 to 2.03 Å and 1 Si at 2.43 Å. A 2-fold site of O is empty, 1.28 Å from the O and 1.03 Å from the Os. Those two atoms are 1.74 Å apart.", "relaxation_energy_eV": {"HSE06": 1.37, "DD-r²SCAN": 3.59, "HISS": 1.43, "r²SCAN": 1.34}, "phonon_energy_meV": {"HSE06": 19, "DD-r²SCAN": 30, "HISS": 19, "r²SCAN": 20}, "Huang_Rhys_factor": {"HSE06": 57.0, "DD-r²SCAN": 110.0, "HISS": 59.0, "r²SCAN": 54.0}}, {"charge": -2, "net_spin_μB": 2, "structure_in_HSE06": "One O lies between the sites, with 1 Os at 1.80 Å, 1 Si at 1.86 Å and 2 O at 2.39 to 2.40 Å. One Os lies about midway between a 4-fold site of Si and a 2-fold site of O, both empty, with 4 O at 1.80 to 2.09 Å and 1 Si at 2.35 Å. Those two atoms are 1.80 Å apart.", "relaxation_energy_eV": {"HSE06": 1.27, "DD-r²SCAN": 0.92, "HISS": 1.34, "r²SCAN": 1.19}, "phonon_energy_meV": {"HSE06": 27, "DD-r²SCAN": 29, "HISS": 29, "r²SCAN": 25}, "Huang_Rhys_factor": {"HSE06": 38.0, "DD-r²SCAN": 23.0, "HISS": 38.0, "r²SCAN": 37.0}}], "electron_capture": {"reaction": "Os_Si(-1) + e⁻ → Os_Si(-2)", "centre": "repulsive", "energy_released_eV": {"HSE06": 2.24, "DD-r²SCAN": 1.21, "HISS": 2.77, "r²SCAN": 1.79}, "barrier_on_the_curves_eV": {"DD-r²SCAN": 0.06}, "Marcus's_barrier_eV": {"HSE06": 0.16, "HISS": 0.35, "r²SCAN": 0.05}, "emitted_light_eV": {"HSE06": 0.98, "DD-r²SCAN": 0.29, "HISS": 1.43, "r²SCAN": 0.59}, "its_width_at_0_K_eV": {"HSE06": 0.52, "HISS": 0.52}, "absorbed_light_that_frees_the_carrier_eV": {"HSE06": 3.62, "DD-r²SCAN": 4.8, "HISS": 4.2, "r²SCAN": 3.13}, "doubts_on_the_cross_section": "With the coupling at Os_Si(-1) instead, HSE06 gives 3.9e-23 cm². A point charge overstates the repulsion of so heavy or weakly screened a carrier.", "direct_multiphonon_cross_section_at_300_K_cm²": {"HSE06": 9.9e-22, "HISS": 5.8e-24, "r²SCAN": 2.5e-20}, "its_range_among_the_hybrids_in_decades": 2.2, "in_HSE06": {"coupling_eV_per_u½Å": 0.013, "coupling_taken_at": "Os_Si(-2)", "Sommerfeld_factor_at_300_K": 3.5e-05, "coefficient_at_300_K_cm³_per_s": 1.7e-14, "cross_section_cm²": {"150 K": 2.6e-23, "450 K": 7.2e-21}, "its_activation_energy_near_300_K_eV": 0.13}}, "hole_capture": {"reaction": "Os_Si(-2) + h⁺ → Os_Si(-1)", "centre": "attractive", "energy_released_eV": {"HSE06": 5.58, "DD-r²SCAN": 9.37, "HISS": 6.21, "r²SCAN": 4.82}, "barrier_on_the_curves_eV": {"HSE06": "over 2.5", "DD-r²SCAN": "over 2.5", "HISS": "over 2.5", "r²SCAN": "over 2.5"}, "Marcus's_barrier_eV": {"HSE06": "over 2.5", "HISS": "over 2.5", "r²SCAN": 2.49}, "emitted_light_eV": {"HSE06": 4.21, "DD-r²SCAN": 5.78, "HISS": 4.78, "r²SCAN": 3.48}, "its_width_at_0_K_eV": {"HSE06": 0.54, "DD-r²SCAN": 0.53, "HISS": 0.54, "r²SCAN": 0.54}, "absorbed_light_that_frees_the_carrier_eV": {"HSE06": 6.85, "DD-r²SCAN": 10.29, "HISS": 7.54, "r²SCAN": 6.02}, "doubts_on_the_cross_section": "In HSE06 the capture releases over three times its relaxation energy, where one vibration gives far too little, and other routes usually take over. An attractive centre often captures much faster through its hydrogen-like states.", "direct_multiphonon_cross_section_at_300_K_cm²": {"HSE06": "under 1e-24", "HISS": "under 1e-24", "r²SCAN": "under 1e-24"}, "in_HSE06": {"coupling_eV_per_u½Å": 0.011, "coupling_taken_at": "Os_Si(-1)", "Sommerfeld_factor_at_300_K": 130.0}}, "agreement_between_methods": {"the_level_lies": {"in the gap's upper half": "HSE06, DD-r²SCAN, HISS and r²SCAN"}, "the_lower_barrier_on_the_curves_is": {"the electron's": "HSE06, DD-r²SCAN, HISS and r²SCAN"}, "the_electron's_capture_is": {"inverted": "HSE06, DD-r²SCAN, HISS and r²SCAN"}, "the_hole's_capture_is": {"inverted": "HSE06, DD-r²SCAN, HISS and r²SCAN"}, "range_of_λ_among_the_hybrids_as_percent_of_its_mean": 57}, "atoms_in_HSE06": {"orbital_that_takes_the_carrier": "By Löwdin's projections at x = 0.5 and one k-point, which can make like atoms differ, it has 70% on Os1 (mostly d), 9% on Si1 (mostly p), 8% on O4 (mostly p) and 7% on O2 (mostly p), and 0% on the half of the atoms that is furthest from the defect.", "bonds_and_near_distances_that_change_most_Å_from_-1_to_-2": ["Si2–O1 2.628 → 1.856", "Si2–O6 1.624 → 1.736", "Si1–Os1 2.427 → 2.347", "O4–Os1 2.031 → 2.090", "O1–Os1 1.738 → 1.797", "Si1–O5 1.639 → 1.685"], "columns": "atom | place at x = 0, in Å from the defect's middle | move to x = 1, in Å | moments at x = 0 and 1, in μB | Bader charges likewise", "nearest_atoms": ["O1 | -0.92 0.09 -0.24 | -0.13 0.12 -0.44 | 0.33 0.29 | -0.89 -1.17", "Os1 | 0.73 -0.43 -0.09 | -0.21 0.04 0.03 | 2.01 1.43 | 1.59 1.44", "Si1 | 0.28 1.36 1.48 | 0.05 0.09 -0.10 | 0.08 0.01 | 2.80 2.56", "O2 | 2.11 -0.15 -1.40 | -0.12 0.03 0.07 | 0.18 0.06 | -1.37 -1.40", "O3 | 2.14 -1.29 1.00 | -0.23 -0.01 0.05 | 0.12 0.11 | -1.45 -1.48", "O4 | 0.26 -2.32 -0.67 | -0.03 0.01 -0.18 | 0.12 0.03 | -1.47 -1.53", "O5 | -0.82 0.92 2.63 | 0.03 0.07 -0.06 | 0.00 0.00 | -1.68 -1.68", "Si2 | -2.40 1.18 -2.12 | 0.21 -0.15 0.22 | 0.00 0.02 | 3.35 3.35", "O6 | -3.36 1.78 -3.28 | 0.10 -0.07 0.20 | 0.00 0.00 | -1.67 -1.66"]}, "curves_in_HSE06": {"columns": "x | Q in u½Å | the cell's energy in eV above its own minimum, of Os_Si(-1) | of Os_Si(-2). Brackets mark a point that the curve leaves out, as one charge's electrons are changing their state there or before it, and a dash one that wasn't obtained.", "points": ["-1.17 | -6.75 | 2.607 | –", "-0.88 | -5.06 | 1.412 | (3.374)", "-0.59 | -3.43 | 0.618 | 2.343", "-0.33 | -1.91 | 0.180 | 1.593", "0.00 | 0.00 | 0.000 | 0.933", "0.25 | 1.44 | 0.085 | 0.593", "0.50 | 2.89 | 0.302 | 0.330", "0.75 | 4.33 | 0.609 | 0.113", "1.00 | 5.77 | 1.042 | 0.000", "1.31 | 7.54 | 2.111 | 0.404", "1.36 | 7.86 | 2.436 | 0.614", "1.49 | 8.63 | 3.562 | 1.460", "1.61 | 9.27 | 5.015 | 2.687"]}, "host_crystal": {"primitive_cell_Å": ["4.9192 0.0000 0.0000", "-2.4596 4.2602 0.0000", "0.0000 0.0000 5.4160"], "supercell_matrix": [[-2, 1, 0], [-2, -3, 0], [2, 1, 2]], "nearest_image_Å": 13, "means_over_directions_in_r²SCAN": {"optical_permittivity": 2.4, "static_permittivity": 4.5, "mean_longitudinal_optical_phonon_meV": 124}, "masses_of_one_band_and_valley_in_HSE06": {"electron": {"density_of_states": 0.49, "harmonic_mean": 0.49}, "hole": {"density_of_states": 4.2, "harmonic_mean": 3.0}}}, "notes_on_the_results": {"notes_with_values_in_HSE06_unless_they_name_another_method": ["This Os_Si(-1) lies 1.64 eV above the lowest that was found at that charge, and so is metastable. The level between the two charges' lowest states is at 7.22 eV from the valence band's edge.", "In DD-r²SCAN an atom ended over 0.25 Å from its start, so the values are for another structure than HSE06's.", "In DD-r²SCAN a curve has a hump between the minima, so the straight line is a poor path, and its barriers, phonon energies and cross-sections may be far off.", "A level that involves a strongly relaxed state can depend on the cell. "]}, "run_times": ["HSE06 relaxation and search for lower electronic states in our DFT code, 4 runs (144 atoms): 18 to 53 s each on one H200.", "HSE06 in our DFT code: both charges' relaxations, the points of both curves, and the searches for lower electronic states (144 atoms): 181 s on one H200.", "HSE06 relaxation of the perfect supercell, and band edges in the primitive cell, in our DFT code (144 atoms): 15 s on one H200.", "HSE06 electron–phonon couplings with the band edges in our DFT code (144 atoms): 127 s on one H200.", "DD-r²SCAN in our DFT code: both charges' relaxations, the points of both curves, and the searches for lower electronic states (144 atoms): 500 s on one H200.", "DD-r²SCAN relaxation of the perfect supercell, and band edges in the primitive cell, in our DFT code (144 atoms): 14 s on one H200.", "HISS in our DFT code: both charges' relaxations, the points of both curves, and the searches for lower electronic states (144 atoms): 245 s on one H200.", "HISS relaxation of the perfect supercell, and band edges in the primitive cell, in our DFT code (144 atoms): 24 s on one H200.", "r²SCAN in our DFT code: both charges' relaxations, the points of both curves, and the searches for lower electronic states (144 atoms): 777 s on 32 vCPUs (AMD EPYC).", "r²SCAN relaxation of the perfect supercell, and band edges in the primitive cell, in our DFT code (144 atoms): 10 s on 32 vCPUs (AMD EPYC)."]}